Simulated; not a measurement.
{"formula": "RbCoTiTe3", "space_group": "P2_1/m", "property": "magnetic ground state among collinear orders", "method": {"name": "r²SCAN+rVV10", "program": "dft", "known_error": "On insulators without a U in our tests, it told rightly whether a magnet has a net moment or is an antiferromagnet in 124 of 135, missed measured ordered moments by 0.4 μB on average, and gave an order to 9 of 22 that really have none. Its competing phases and elements may have used any of our builds. Put on one zero, their energies agreed within 0.13 meV per atom in nine of ten, but about one magnetic run in fifty ended in another state."}, "notes": ["The moments are spins alone, and a site's is that within a sphere whose radius is about 0.4 of its atom's shortest bond.", "The values with spin–orbit coupling rest on a further run, with no atom moved and the spins started along c. All the others leave it out.", "The ground state's band edges weren't searched for again with spin–orbit coupling, so its gap with that may be too wide. The ground state's two gaps alone don't show whether spin–orbit coupling has inverted the bands.", "r²SCAN's large moments can open a gap in a chalcogenide or pnictide of Fe, Co or Ni that is really a metal, as FeSe is, though a real gap may also be over twice as wide.", "r²SCAN puts the magnetic metals Cr, Fe and Co too low in energy beside many of their compounds, so this crystal's energy above the hull may be too high."], "caution": "Some of these results are doubtful; see the notes after them.", "structure": {"cell": {"a": 9.361, "b": 3.973, "c": 10.63, "beta": 117.47}, "sites": [["Rb", "2e", 0.0136, 0.25, 0.2636], ["Co", "2e", 0.5228, 0.25, 0.6017], ["Ti", "2e", 0.4684, 0.25, 0.1706], ["Te", "2e", 0.3402, 0.25, 0.8688], ["Te", "2e", 0.6797, 0.25, 0.4493], ["Te", "2e", 0.7519, 0.25, 0.8586]], "relaxed_in": "r²SCAN+rVV10", "starting_structure": "a calculated one from the Alexandria database"}, "values": {"magnetic_order": "antiferromagnetic", "kind_of_order_is_decided_in_this_method": true, "net_moment_μB_per_formula_unit": 0.0, "site_moments_μB": {"Co": [1.87, -1.87]}, "with_spin_orbit": {"sizes_of_spin_moments_μB": {"Co": 1.86}}, "without_it_on_the_same_k_points": {"sizes_of_spin_moments_μB": {"Co": 1.87}}, "list_of_orders": [{"order": "the ground state's order (spins opposed in half of the Co–Co pairs at 2.67 Å, half at 8.93 Å and half at 9.30 Å)", "energy_meV_per_magnetic_atom": -10.1}, {"order": "spins opposed in none of the Co–Co pairs at 2.67 Å, none at 8.93 Å and all at 9.30 Å", "energy_meV_per_magnetic_atom": -0.1}, {"order": "spins opposed in none of the Co–Co pairs at 2.67 Å, all at 8.93 Å and none at 9.30 Å", "energy_meV_per_magnetic_atom": 0.0}, {"order": "parallel spins", "energy_meV_per_magnetic_atom": 0}, {"order": "spins opposed in all of the Co–Co pairs at 2.67 Å, none at 8.93 Å and none at 9.30 Å", "energy_meV_per_magnetic_atom": 1.7}]}, "ground_state": {"method": "r²SCAN+rVV10", "program": "dft", "energy_above_hull_meV_per_atom": 34}, "notes_on_the_results": {"notes": ["By their coarse meshes of k-points, the list's energies can be several meV off.", "Spins are opposed in half of the Co–Co pairs at 2.82 Å and in all at 3.97 Å. The spins form alternating (012) layers, 3.0 Å apart.", "This is the lowest state found from ten collinear starts. The list's distances and energies, per Co, are from rougher runs with fewer k-points, on the structure relaxed from parallel spins. With the two compared states relaxed and with the full k-points, this state lies 40 meV per Co below parallel spins. The list leaves out further states, from +0.3 up.", "In its magnetic order, a distortion shifts atoms by up to 0.02 Å, which is averaged out in the structure that is given."]}}